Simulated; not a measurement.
{"series": "Wet etching of Si(OH)₃–OC(O)CH₃, with 3 further water molecules", "what_changes": "the etchant", "about": "These values are gathered from the members' own records, and the series may have further members that aren't given here. A pair of members is compared in the methods that have both. The methods disagree on it if two put it in opposite orders, each by more than any stated margin, and it's otherwise too close to tell if one is within that margin. Signs are counted likewise. A percentage is null where the mean size is within the margin. Agreement between methods doesn't show that they're right.", "quantities": [{"quantity": "the free-energy barrier at 25 °C, in kJ/mol, as the largest rise from the separate reactants, their complex or an intermediate", "methods_and_checks": ["Each cluster is a free molecule, whose name gives the bond that breaks after a dash, or as atoms 1 and 2 of its SMILES, and one step's rate isn't a film's etch rate. The functionals' values are def2-TZVPD single points by PySCF 2.15.1, in SMD water unless another continuum is named, on B3LYP-D4's structures, which a learned potential proposed, and with B3LYP-D4's vibrations. Any CCSD(T) is Psi4 1.11's DLPNO, with MP2's correction to the basis limit and ωB97M-V's solvation. The separate reactants are the cluster alone, and the etchant with its waters, each at 1 mol/L but for water, which is pure. Every method's barrier is along the path whose top is the lowest found by ωB97M-V, though it may start from a minimum beside that path, and every method's highest free energy is on that same path, which needn't be the lowest by the other methods. These calculations missed their check against measurements. ωB97M-V's barriers are 13 kJ/mol (17%) off on average for molecules in water, and order 49 of 53 clearly different pairs rightly, but its differences are about as far off as the measured ones are large. Against films' etch rates it's 27 kJ/mol (30%) off for Si, Ge and their compounds, and 44 (54%) too low for metals' oxides. It orders only 24 of 35 clear pairs of films rightly, and wrongly makes nitride faster than silica in dilute HF, and Ge slower than Si in H₂O₂.", {"for": ["OH⁻", "H₃O⁺ (hydrolysis)", "water, helped by H₃PO₄"], "about": "Water's own path also runs in such a bath, so a barrier above water's doesn't mean that this etchant slows the step."}, {"for": ["H₃O⁺ (hydrolysis)"], "about": "H₃O⁺ has to stay beside the bond, and one of its own few waters attacks, so its barrier is probably higher than in a bath. "}, {"for": ["HF with H₃O⁺"], "about": "The etchant's parts start together, and the cost of bringing them together from a dilute bath is left out."}], "members": [{"member": "water", "note": "Associative. Its record lists a doubt.", "ωB97M-V": 46.6, "PBE0-D3(BJ)": 37.8, "r²SCAN-D4": 33.1, "LC-ωPBE-D3(BJ)": 43.5, "ωB97M-V in C-PCM": 53.6}, {"member": "OH⁻", "note": "Associative.", "ωB97M-V": 51.0, "PBE0-D3(BJ)": 54.8, "r²SCAN-D4": 49.8, "LC-ωPBE-D3(BJ)": 51.1, "ωB97M-V in C-PCM": 51.3}, {"member": "H₃O⁺ (hydrolysis)", "note": "Associative.", "PBE0-D3(BJ)": 60.3, "r²SCAN-D4": 56.2, "LC-ωPBE-D3(BJ)": 65.6, "ωB97M-V in C-PCM": 63.6}, {"member": "HF", "note": "Associative.", "ωB97M-V": 39.1, "PBE0-D3(BJ)": 40.2, "r²SCAN-D4": 31.7, "LC-ωPBE-D3(BJ)": 41.0, "ωB97M-V in C-PCM": 47.6}, {"member": "F⁻", "note": "Associative.", "ωB97M-V": 26.3, "PBE0-D3(BJ)": 32.2, "r²SCAN-D4": 25.7, "LC-ωPBE-D3(BJ)": 35.7, "CCSD(T)": 31.0, "ωB97M-V in C-PCM": 24.2}, {"member": "HF₂⁻", "note": "Associative.", "ωB97M-V": 33.7, "PBE0-D3(BJ)": 38.3, "r²SCAN-D4": 25.6, "LC-ωPBE-D3(BJ)": 45.0, "ωB97M-V in C-PCM": 32.3}, {"member": "HF with H₃O⁺", "note": "Associative. Its zero leaves out the coming together of HF and H₃O⁺ from a dilute bath, whose free energy is +21 kJ/mol by ωB97M-V at 1 mol/L, from three waters round each.", "ωB97M-V": 47.5, "PBE0-D3(BJ)": 48.4, "r²SCAN-D4": 44.0, "LC-ωPBE-D3(BJ)": 52.2, "ωB97M-V in C-PCM": 51.9}, {"member": "H₃PO₄", "note": "Associative.", "ωB97M-V": 36.6, "PBE0-D3(BJ)": 33.6, "r²SCAN-D4": 29.1, "LC-ωPBE-D3(BJ)": 39.5, "ωB97M-V in C-PCM": 29.1}, {"member": "water, helped by H₃PO₄", "note": "Associative.", "ωB97M-V": 51.7, "PBE0-D3(BJ)": 39.6, "r²SCAN-D4": 35.7, "LC-ωPBE-D3(BJ)": 47.6, "ωB97M-V in C-PCM": 51.4}]}, {"quantity": "the path's highest free energy above the separate reactants at 25 °C, in kJ/mol", "methods_and_checks": ["Each cluster is a free molecule, whose name gives the bond that breaks after a dash, or as atoms 1 and 2 of its SMILES, and one step's rate isn't a film's etch rate. The functionals' values are def2-TZVPD single points by PySCF 2.15.1, in SMD water unless another continuum is named, on B3LYP-D4's structures, which a learned potential proposed, and with B3LYP-D4's vibrations. Any CCSD(T) is Psi4 1.11's DLPNO, with MP2's correction to the basis limit and ωB97M-V's solvation. The separate reactants are the cluster alone, and the etchant with its waters, each at 1 mol/L but for water, which is pure. Every method's barrier is along the path whose top is the lowest found by ωB97M-V, though it may start from a minimum beside that path, and every method's highest free energy is on that same path, which needn't be the lowest by the other methods. These calculations missed their check against measurements. ωB97M-V's barriers are 13 kJ/mol (17%) off on average for molecules in water, and order 49 of 53 clearly different pairs rightly, but its differences are about as far off as the measured ones are large. Against films' etch rates it's 27 kJ/mol (30%) off for Si, Ge and their compounds, and 44 (54%) too low for metals' oxides. It orders only 24 of 35 clear pairs of films rightly, and wrongly makes nitride faster than silica in dilute HF, and Ge slower than Si in H₂O₂.", {"for": ["OH⁻", "H₃O⁺ (hydrolysis)", "water, helped by H₃PO₄"], "about": "Water's own path also runs in such a bath, so a barrier above water's doesn't mean that this etchant slows the step."}, {"for": ["H₃O⁺ (hydrolysis)"], "about": "H₃O⁺ has to stay beside the bond, and one of its own few waters attacks, so its barrier is probably higher than in a bath. "}, {"for": ["HF with H₃O⁺"], "about": "The etchant's parts start together, and the cost of bringing them together from a dilute bath is left out."}], "members": [{"member": "water", "ωB97M-V": 46.6, "PBE0-D3(BJ)": 37.8, "r²SCAN-D4": 33.1, "LC-ωPBE-D3(BJ)": 43.5, "ωB97M-V in C-PCM": 53.6}, {"member": "OH⁻", "ωB97M-V": 30.0, "PBE0-D3(BJ)": 30.8, "r²SCAN-D4": 22.6, "LC-ωPBE-D3(BJ)": 36.2, "ωB97M-V in C-PCM": 24.1}, {"member": "H₃O⁺ (hydrolysis)", "PBE0-D3(BJ)": 60.3, "r²SCAN-D4": 56.2, "LC-ωPBE-D3(BJ)": 65.6, "ωB97M-V in C-PCM": 63.6}, {"member": "HF", "ωB97M-V": 39.1, "PBE0-D3(BJ)": 40.2, "r²SCAN-D4": 31.7, "LC-ωPBE-D3(BJ)": 41.0, "ωB97M-V in C-PCM": 47.6}, {"member": "F⁻", "ωB97M-V": 26.3, "PBE0-D3(BJ)": 32.2, "r²SCAN-D4": 21.9, "LC-ωPBE-D3(BJ)": 35.7, "CCSD(T)": 31.0, "ωB97M-V in C-PCM": 23.5}, {"member": "HF₂⁻", "ωB97M-V": 33.7, "PBE0-D3(BJ)": 38.3, "r²SCAN-D4": 25.6, "LC-ωPBE-D3(BJ)": 45.0, "ωB97M-V in C-PCM": 32.3}, {"member": "HF with H₃O⁺", "ωB97M-V": 47.5, "PBE0-D3(BJ)": 48.4, "r²SCAN-D4": 44.0, "LC-ωPBE-D3(BJ)": 52.2, "ωB97M-V in C-PCM": 51.9}, {"member": "H₃PO₄", "ωB97M-V": 36.6, "PBE0-D3(BJ)": 33.6, "r²SCAN-D4": 29.1, "LC-ωPBE-D3(BJ)": 39.5, "ωB97M-V in C-PCM": 29.1}, {"member": "water, helped by H₃PO₄", "ωB97M-V": 51.7, "PBE0-D3(BJ)": 39.6, "r²SCAN-D4": 35.7, "LC-ωPBE-D3(BJ)": 47.6, "ωB97M-V in C-PCM": 51.4}]}, {"quantity": "the free energy of the whole reaction with the neutral reagent, between separate molecules with no explicit water at 25 °C, in kJ/mol", "methods_and_checks": ["Each cluster is a free molecule, whose name gives the bond that breaks after a dash, or as atoms 1 and 2 of its SMILES, and one step's rate isn't a film's etch rate. The functionals' values are def2-TZVPD single points by PySCF 2.15.1, in SMD water unless another continuum is named, on B3LYP-D4's structures, which a learned potential proposed, and with B3LYP-D4's vibrations. Any CCSD(T) is Psi4 1.11's DLPNO, with MP2's correction to the basis limit and ωB97M-V's solvation. The separate reactants are the cluster alone, and the etchant with its waters, each at 1 mol/L but for water, which is pure.", "Against eight measured equilibria, ωB97M-V's net reactions are 28 kJ/mol (109%) too favourable for the four in which HF replaces a borate's OH, and 6 (47%) off on average for the rest.", {"for": ["HF"], "about": "Against the NBS tables (Wagman et al., J. Phys. Chem. Ref. Data 11, Suppl. 2, 1982), ωB97M-V in SMD hydrates a lone HF 14 kJ/mol (43%) too weakly, and a water 4 kJ/mol (16%) too strongly, which by itself makes the side with HF too high."}], "members": [{"member": "water", "ωB97M-V": -23.3, "PBE0-D3(BJ)": -24.9, "r²SCAN-D4": -24.7, "LC-ωPBE-D3(BJ)": -24.1, "CCSD(T)": -22.6, "ωB97M-V in C-PCM": -23.3}, {"member": "HF", "ωB97M-V": -57.5, "PBE0-D3(BJ)": -57.8, "r²SCAN-D4": -60.9, "LC-ωPBE-D3(BJ)": -57.1, "CCSD(T)": -57.7, "ωB97M-V in C-PCM": -55.1}, {"member": "H₃PO₄", "ωB97M-V": -15.9, "PBE0-D3(BJ)": -17.9, "r²SCAN-D4": -16.3, "LC-ωPBE-D3(BJ)": -18.5, "CCSD(T)": -16.8, "ωB97M-V in C-PCM": -17.7}], "agreement": {"margin": 4.0, "all methods": {"on_each_member's_sign": {"agree": 3, "disagree": 0}, "on_each_pair's_order": {"agree": 3, "disagree": 0}}, "PBE0-D3(BJ) against ωB97M-V": {"on_each_member's_sign": {"agree": 3, "disagree": 0}, "on_each_pair's_order": {"agree": 3, "disagree": 0}, "mean_difference": -1.3, "mean_absolute_difference_as_percent_of_the_mean_size": 4.0, "mean_absolute_difference_in_changes_between_members_as_percent_of_their_mean_size": 4.1}, "r²SCAN-D4 against ωB97M-V": {"on_each_member's_sign": {"agree": 3, "disagree": 0}, "on_each_pair's_order": {"agree": 3, "disagree": 0}, "mean_difference": -1.73, "mean_absolute_difference_as_percent_of_the_mean_size": 5.4, "mean_absolute_difference_in_changes_between_members_as_percent_of_their_mean_size": 7.2}, "LC-ωPBE-D3(BJ) against ωB97M-V": {"on_each_member's_sign": {"agree": 3, "disagree": 0}, "on_each_pair's_order": {"agree": 3, "disagree": 0}, "mean_difference": -1.0, "mean_absolute_difference_as_percent_of_the_mean_size": 3.9, "mean_absolute_difference_in_changes_between_members_as_percent_of_their_mean_size": 7.2}, "CCSD(T) against ωB97M-V": {"on_each_member's_sign": {"agree": 3, "disagree": 0}, "on_each_pair's_order": {"agree": 3, "disagree": 0}, "mean_difference": -0.133, "mean_absolute_difference_as_percent_of_the_mean_size": 1.9, "mean_absolute_difference_in_changes_between_members_as_percent_of_their_mean_size": 3.8}, "ωB97M-V in C-PCM against ωB97M-V": {"on_each_member's_sign": {"agree": 3, "disagree": 0}, "on_each_pair's_order": {"agree": 3, "disagree": 0}, "mean_difference": 0.2, "mean_absolute_difference_as_percent_of_the_mean_size": 4.3, "mean_absolute_difference_in_changes_between_members_as_percent_of_their_mean_size": 10.1}}}]}